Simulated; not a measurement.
{"film": "amorphous In–Ga–Zn oxide (In:Ga:Zn = 4:1:1)", "defect": "one added H", "method": "Plane-wave PAW DFT in VASP 6.6.1, with the potentials In_d, Ga_d_GW, Zn, O and H, at 450 eV, in a periodic amorphous cell of about 72 metal atoms, made self-consistent at the one k-point (¼, ¼, ¼). Each run begins with a rough one in PBEsol, which in a charged cell gives a BRMIX warning, as it starts from neutral atoms. Every run is a single point at a structure that r²SCAN relaxed in our DFT code, in a cell that a learned potential had quenched. A defect's structure is a minimum from a search about one site. It needn't be the lowest there, nor its charge the stable one. The cell has one defect for about 100 O, and a uniform background cancels any charge. Its O are matched to the perfect film's by the least movement, which also names any vacant site, and a distance from the defect is from the nearest of that site and its H. r²SCAN and LAK are meta-GGAs, and HSE06 is a screened hybrid. A shift is a core electron's binding energy, as XPS sees it, less its element's mean in the perfect cell. An initial-state shift has no hole, and is that of the depth of r²SCAN's 1s level, for the metals too. A shift with the hole comes from the cost in total energy of taking an electron from one atom's O 1s, In 3d, Ga 2p or Zn 2p shell and out of the cell, while the valence electrons relax, without spin, and the atoms and the other core electrons are held. That cost less the 1s level's depth is set against its mean over eight O, or two atoms of that metal, drawn at random from the perfect cell, and the difference is added to the initial-state shift. A defect's cell is aligned with the perfect one on the levels of the half of the atoms that lie furthest from the defect. The atoms described are any hydroxyl's O, the nearest metal to any H on metal and, where electrons are trapped, the nearby metal or pair of metals whose spheres gain most s electrons in r²SCAN. Beside an H, those must also match the metals that hold the electrons in our DFT code. If that leaves no O or no metal, the most changed one is added, which is that within 4 Å whose 1s level the defect moves most, up or down. In, Ga and Zn count as bonded to O within 2.65, 2.35 and 2.5 Å, and to H within 2.45, 2.2 and 2.25, and H to O within 1.3.", "film's_making": "The film is modelled by 7 cubic, periodic and stoichiometric cells of 174 atoms, with no surface and no hydrogen of their own. A learned potential cooled each from a melt, at 10 K/ps from 1,900 to 700 K, at no pressure. 1 more of this film's cells was dropped for beginning to crystallise. r²SCAN relaxed the cells to zero pressure, though a cube keeps a shear stress of about 1 GPa, and aged them: it put a vacancy (neutral, and +2) or a proton at each O, or a hydride beside each metal atom, relaxed, undid that and relaxed again, and kept any form that was over 0.04 eV lower with no O–O or metal–metal bond. A wider search can still find lower ones. A sputtered or ALD film isn't made so, and its structure may differ.", "known_errors": "An initial-state shift can have the wrong sign beside a defect: in our first 450 or so defects, r²SCAN's hole added 0.4 to 1.0 eV at a hydroxyl, and took 0.3 to 1.0 eV from a metal with trapped electrons, 0.2 ± 0.1 from a hydride's metal and 0.1 ± 0.2 from an O beside a vacancy. Beside a charged defect that was alone, with no free carriers, the shifts would be roughly 0.2 eV higher for each positive charge and lower for each negative one, which can be 100% of them, and that isn't added. The few drawn atoms leave the zero of the shifts with a hole unsure by about 0.04 eV, or 8% of a shift of 0.5 eV. In five defects' cells, a cutoff of 600 eV or four k-points moved r²SCAN's shifts by at most 0.01 eV, or 2% of their mean size. Between gases, such shifts were within about 5% of those of PySCF with all electrons, though each metal had only two or three gases. No larger cell was tried, and no second code has repeated a film.", "lab_check": "Against hydroxyls' measured O 1s shifts in eight crystalline hydroxides and oxyhydroxides, r²SCAN's were 14% (0.16 eV) off on average, mostly too small, which passes our bar of 25%. LAK's and HSE06's were 12% off. In amorphous InGaZnO₄, ZnGa₂O₄ and ZnAl₂O₄, seven separations of O 1s from a metal's line, less the same in that metal's own oxide, were 92% (0.23 eV) off in r²SCAN, which misses that bar, though the sources themselves scatter by 0.1 to 0.3 eV. The shifts of metal–metal bonds in GaSe and InSe had the right sign and were 33% too small, but are too few for a test. No shift at a vacancy or a hydride was checked.", "series": "XPS shifts: added H atoms in amorphous In–Ga–Zn oxide (In:Ga:Zn = 4:1:1)", "cell": {"name": "cell 2, site 136", "atoms_with_no_defect": "In48 Ga12 Zn12 O102", "side_Å": 13.23, "film's_density_g/cm³": 6.37}, "charge": "−1", "hydrogen_is": "a hydroxyl", "atoms_within_4_Å_of_the_defect_or_described_below,_by_their_numbers_in_this_cell,_xyz_in_Å": "H 174: 0.00 0.00 0.00; O 131: -0.04 -0.93 0.38; O 135: 0.11 1.31 -0.78; In 8: 1.85 -1.14 1.42; In 30: -1.50 0.55 -2.05; Zn 65: -0.83 -0.70 2.43; In 35: 2.04 1.09 -1.56; In 31: 0.19 -2.34 -1.55; O 136: 1.58 -0.97 -2.14; Ga 54: -0.24 2.83 0.19; O 87: -2.83 0.16 -0.42; O 126: 3.09 0.06 0.16; O 113: 0.90 0.15 3.00; O 148: -2.01 2.67 0.54; O 141: -1.31 -3.23 -0.29; O 161: -2.32 0.65 2.57; In 17: -3.02 -1.82 0.11; O 110: 0.56 -2.41 2.54; Ga 49: -3.24 1.28 0.99; O 132: 0.61 3.15 1.79; O 114: 2.59 -2.72 0.07; O 129: -2.38 -2.03 2.11; Ga 53: -1.92 -1.29 -4.08", "about_this_form": ["Its H is bonded as at charge +1, and metals nearby trap the two further electrons. Except in Ga-rich films with no In, such forms nearly always lie over their site's form at +1 in HSE06, even with the Fermi level at the conduction edge."], "atoms": [{"line": "O 1s of atom 131", "is": "a hydroxyl's O", "neighbours_(and_how_many_O_each_metal_has)": "In at 2.16 Å (6 O), Zn at 2.21 Å (5 O), In at 2.40 Å (5 O); H at 1.002 Å", "from_the_defect_Å": 1.0, "in_the_perfect_film": "Ga at 1.85 Å (5 O), In at 2.03 Å (4 O), In at 2.14 Å (6 O)", "moved_from_there_Å": 3.43, "initial-state_shift_in_r²SCAN_eV": 0.11, "of_which_the_change_from_the_perfect_film_eV": 0.13, "shift_with_the_hole_eV": {"r²SCAN": 0.43, "LAK": 0.53, "HSE06": 0.4}}, {"line": "In 3d of atom 30", "is": "a metal with a share of the trapped electrons", "neighbours": "O at 2.02, 2.14 and 2.19 Å; nearest metal Ga at 2.77 Å", "from_the_defect_Å": 2.6, "in_the_perfect_film": "O at 1.99, 2.03, 2.05 and 2.06 Å; nearest metal Ga at 3.06 Å", "moved_from_there_Å": 0.56, "s_electrons_gained_in_r²SCAN": 0.14, "initial-state_shift_in_r²SCAN_eV": 0.17, "of_which_the_change_from_the_perfect_film_eV": 0.43, "shift_with_the_hole_eV": {"r²SCAN": -0.34, "LAK": -0.37, "HSE06": -0.37}}, {"line": "Ga 2p of atom 53", "is": "a metal with a share of the trapped electrons", "neighbours": "O at 1.94, 1.97, 2.01 and 2.02 Å; nearest metal In at 2.77 Å", "from_the_defect_Å": 4.69, "in_the_perfect_film": "O at 1.85, 1.90, 1.94, 2.00 and 2.07 Å; nearest metal Ga at 2.84 Å", "moved_from_there_Å": 0.28, "s_electrons_gained_in_r²SCAN": 0.06, "initial-state_shift_in_r²SCAN_eV": 0.52, "of_which_the_change_from_the_perfect_film_eV": 0.33, "shift_with_the_hole_eV": {"r²SCAN": -0.02, "LAK": -0.01, "HSE06": -0.02}}], "other_atoms_within_4_Å": {"columns": "the atom (and its neighbours), its distance from the defect in Å, its initial-state shift in r²SCAN, and the change in that from the perfect film, in eV", "rows": ["O 135 (In2Ga) 1.52 0.01 0.05", "In 8 (6 O) 2.59 -0.26 -0.21", "Zn 65 (5 O, was 4 O) 2.66 -0.07 -0.24", "In 35 (6 O) 2.79 -0.45 -0.02", "In 31 (5 O, was 6 O) 2.82 0.47 0.62", "O 136 (In3, was In4) 2.83 -0.43 -0.08", "Ga 54 (4 O) 2.84 -0.36 -0.05", "O 87 (In2Ga) 2.87 -0.17 -0.34", "O 126 (In4) 3.09 0.13 0.26", "O 113 (In2Zn2, was In2Zn) 3.14 0.04 0.37", "O 148 (InGa2) 3.38 -0.58 -0.25", "O 141 (In4) 3.50 0.28 0.20", "O 161 (In2GaZn) 3.52 -0.01 0.00", "In 17 (5 O) 3.53 -0.18 0.03", "O 110 (In3Zn) 3.55 -0.68 -0.48", "Ga 49 (5 O) 3.62 -0.18 -0.09", "O 132 (InGaZn2) 3.67 -0.12 -0.07", "O 114 (In4) 3.76 -0.01 0.15", "O 129 (In3Zn) 3.77 -0.19 0.09"]}, "initial-state_shifts_in_r²SCAN_of_the_cell's_101_O_other_than_a_hydroxyl's": {"mean_change_from_the_perfect_film_of_the_12_within_4_Å_eV": -0.01, "greatest_eV": {"here": 0.79, "at_the_same_sites_in_the_perfect_film": 0.87}, "number_over_+0.8_eV": {"here": 0, "at_the_same_sites_in_the_perfect_film": 1}}, "rough_addition_to_the_shifts_beside_the_defect_if_it_were_alone,_with_no_background_or_free_carriers,_as_a_point_charge_in_the_film's_calculated_static_permittivity_eV": -0.18, "mean_seconds_for_one_hole_on_16_vCPUs,_with_the_last_two_starting_from_r²SCAN's_orbitals": {"the start in PBEsol": 296, "r²SCAN": 497, "LAK": 688, "HSE06": 2993}, "run_times": ["r²SCAN ground state, with core levels and field gradients, in VASP, 2 runs (174 to 175 atoms): 710 to 924 s each on 16 vCPUs (AMD EPYC, Intel Xeon).", "single points with a core hole in r²SCAN, then LAK, then HSE06, in VASP, 3 runs (175 atoms): 4,112 to 4,901 s each on 16 vCPUs (AMD EPYC).", "LAK ground state, with core levels and field gradients, in VASP (175 atoms): 901 s on 16 vCPUs (Intel Xeon).", "HSE06 ground state, with core levels and field gradients, in VASP (175 atoms): 3,538 s on 16 vCPUs (AMD EPYC)."]}